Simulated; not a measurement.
{"formula": "C15H10AgN5O4", "space_group": "P2_1", "property": "refractive index and optical absorption", "method": {"name": "r²SCAN+rVV10 by independent particles, moved to HSE06's gap, without excitons, local fields, phonons or spin–orbit coupling", "program": "dft", "known_error": "In our tests on 54 crystals with direct gaps over 1.2 eV, it missed the refractive index measured below the gap by 3% on average, while Abbe numbers were about a quarter too high, and absorption near the edge was often only half the measured."}, "notes": ["Local fields would lower the index and the absorption most for light polarised perpendicular to its layers. In our tests on four layered semiconductors, that index less the one within the layers was 0.2 to 0.6 too high, so a large birefringence may be half the real one, and a small one many times too small or of the wrong sign.", "The onsets share the error of HSE06's gap. In our tests on 80 compounds of Cu or Ag, HSE06 missed the measured gap by 0.35 eV on average, and was usually too narrow.", "The remaining notes are on the crystal's structure and ground state.", "r²SCAN+rVV10 puts Cu's and Ag's filled d levels too high, so such a compound's gap is typically 0.6 to 1.1 eV too narrow, and can close."], "values": {"refractive_index_at_long_wavelengths": 1.87, "electronic_permittivity": 3.5, "refractive_index_at_589_nm": 1.95, "refractive_index_at_589_nm_by_polarisation": {"at 17° from a": 1.65, "along b": 2.05, "at 17° from c": 2.11}, "birefringence_at_long_wavelengths": 0.402, "birefringence_at_589_nm": 0.467, "abbe_number": 14, "onset_of_direct_absorption_at_1_per_μm_eV": 3.47, "onset_above_band_gap_eV": 0.12, "onset_of_direct_absorption_at_10_per_μm_eV": 3.8, "direct_absorption_at_589_nm_per_μm": 0, "efficiency_of_an_ideal_solar_cell_0.5_μm_thick_by_direct_absorption_percent": 1.3}, "structure": {"cell": {"a": 3.624, "b": 11.996, "c": 16.718, "beta": 90.44}, "sites": [["Ag", "2a", 0.0961, 0.0052, 0.2356], ["C", "2a", 0.0532, 0.8131, 0.4241], ["C", "2a", 0.1113, 0.8579, 0.4994], ["C", "2a", 0.1315, 0.5025, 0.082], ["C", "2a", 0.1542, 0.7027, 0.4068], ["C", "2a", 0.1791, 0.5632, 0.2975], ["C", "2a", 0.1844, 0.4764, 0.1633], ["C", "2a", 0.2239, 0.4276, 0.0225], ["C", "2a", 0.2695, 0.7952, 0.5603], ["C", "2a", 0.3214, 0.6387, 0.4667], ["C", "2a", 0.3347, 0.3733, 0.1839], ["C", "2a", 0.3767, 0.3249, 0.0416], ["C", "2a", 0.3734, 0.6857, 0.5426], ["C", "2a", 0.4098, 0.696, 0.856], ["C", "2a", 0.4311, 0.2995, 0.1224], ["C", "2a", 0.4634, 0.1199, 0.3964], ["O", "2a", 0.3086, 0.8736, 0.1408], ["O", "2a", 0.345, 0.3336, 0.7562], ["O", "2a", 0.3431, 0.4898, 0.3343], ["O", "2a", 0.3743, 0.2209, 0.8582], ["N", "2a", 0.0778, 0.6641, 0.3303], ["N", "2a", 0.0785, 0.5567, 0.2183], ["N", "2a", 0.2843, 0.6109, 0.8374], ["N", "2a", 0.3332, 0.0667, 0.3459], ["N", "2a", 0.4701, 0.3089, 0.8251], ["H", "2a", 0.016, 0.5831, 0.0665], ["H", "2a", 0.0291, 0.943, 0.5115], ["H", "2a", 0.0576, 0.2199, 0.7056], ["H", "2a", 0.0577, 0.1232, 0.806], ["H", "2a", 0.0758, 0.3632, 0.6223], ["H", "2a", 0.1793, 0.4496, 0.9604], ["H", "2a", 0.3161, 0.8307, 0.619], ["H", "2a", 0.3787, 0.3516, 0.2458], ["H", "2a", 0.4114, 0.5549, 0.454], ["H", "2a", 0.4558, 0.2669, -0.0048]], "relaxed_in": "r²SCAN+rVV10", "starting_structure": "a measured one from the Crystallography Open Database"}, "ground_state": {"method": "r²SCAN+rVV10", "program": "dft", "energy_above_hull_meV_per_atom": 354, "magnetic_order": "none"}, "notes_on_the_results": {"notes": ["Every transition is moved up by 0.73 eV, which makes the least direct gap 3.47 eV, as in HSE06. The band gap in HSE06 is 3.34 eV, and without phonons nothing is absorbed between the two.", "The transition across r²SCAN+rVV10's least direct gap, at Γ, is weak: its Kane energy 2|p|²/m is 0.21 eV, as a mean over polarisations. Several states lie at each end, and the Kane energy is summed over those at one end. The first transition at that point whose mean Kane energy is 1 eV or more lies 0.96 eV higher.", "Some polarisation reaches 1 per μm at 3.47 eV, and at 3.62 eV all of them do, a spread of 0.15 eV. The first polarisation lies along b and the last at 35° from c, 90° apart.", "Up to 10 eV, the mean ε₂, smoothed by 0.1 eV, has peaks of 5.6 at 4.9 eV, 5.2 at 5.1 eV, 2.9 at 6.6 eV and 1.5 at 9.6 eV."]}, "run_times": {"this_property": ["HSE06 single point with band energies (70 atoms, 12 k-points, bands at 6 k-points): 68 s on 32 vCPUs (AMD EPYC).", "r²SCAN+rVV10 single point with independent-particle optics (70 atoms, 24 k-points, 311 bands, k·p interpolation between the k-points): 75 s on 16 vCPUs (AMD EPYC).", "r²SCAN+rVV10 single point with independent-particle optics (70 atoms, 24 k-points, 1 k-point for the optics, 99 empty bands): 47 s on 16 vCPUs (AMD EPYC).", "Together these used 69 vCPU-minutes."]}}